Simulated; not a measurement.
{"formula": "Li2IrCl6", "space_group": "Pnnm", "property": "band gap", "method": {"name": "HSE06, without phonons or spin–orbit coupling", "program": "The DFT code (and the DFT code for the ground state's spin–orbit coupling)", "known_error": "In our one test on a magnet of a 4d or 5d metal HSE06's gap was about 2 eV wider than the measured one, and in 44 magnetic insulators of 3d metals it missed by 0.7 eV on average."}, "notes": ["The least direct gap is taken within one spin.", "HSE06's band edges were sought on its k-mesh, at points where the ground state's bands lie at or near their edges, and where its own levels pointed to a narrower gap. So a place that symmetry doesn't fix is usually taken from those bands, and is only rough.", "HSE06 with spin–orbit coupling isn't set up here for magnets.", "Spin–orbit coupling, which is left out, may change this gap.", "An atomic sphere holds only a third to three quarters of a 4d or 5d ion's spin.", "Coordinates of k are in the reciprocal axes of the conventional cell.", "The remaining notes are on the crystal's structure and ground state.", "The ground state's two gaps alone don't show whether spin–orbit coupling has inverted the bands.", "The magnetic orders were compared without spin–orbit coupling, which is strong on Ir, and can change which is lowest.", "r²SCAN can choose the wrong magnetic order, or give one to a crystal that really has none."], "caution": "The crystal's structure or ground state is in some doubt; see the notes after the results.", "values": {"band_gap_eV": 1.22, "gap_type": "indirect", "valence_top_at": "near k = (0.29, 0.47, 0.49)", "conduction_bottom_at": "Γ", "least_direct_gap_eV": 1.37, "least_direct_gap_at": "Γ", "band_gap_with_spin_orbit_eV": null, "sizes_of_the_largest_moments_within_atomic_spheres_μB": {"Ir": 0.59}}, "structure": {"cell": {"a": 5.855, "b": 6.297, "c": 10.389}, "sites": [["Li", "4e", 0, 0, 0.1701], ["Ir", "2c", 0, 0.5, 0], ["Cl", "4g", 0.2306, 0.193, 0], ["Cl", "8h", 0.2212, 0.661, 0.1573]], "relaxed_in": "r²SCAN", "starting_structure": "a guess, made by putting other elements into another crystal's structure, and relaxing or resizing it with learned potentials"}, "ground_state": {"method": "r²SCAN", "program": "The DFT code, and the DFT code for spin–orbit coupling, in r²SCAN's locally collinear form", "energy_above_hull_meV_per_atom": 0, "band_gap_eV": 0.13, "band_gap_with_spin_orbit_eV": 0.38, "magnetic_order": "ferromagnetic", "kind_of_order_is_decided_in_this_method": false}, "notes_on_the_results": {"notes": ["Both edges belong to the minority spin.", "The remaining notes are on the crystal's structure and ground state.", "The magnetic order is undecided, since the lowest states are too close to rank with confidence.", "The gap depends on the order: in r²SCAN and on the same k-points, another state, with opposed spins and no net moment, has a gap that is 0.12 eV wider.", "Spin–orbit coupling takes the ground state's largest spin moment from 0.53 to 0.32 μB.", "The two runs' gaps are 0.38 eV with the coupling and 0.15 eV without it. The gap with the coupling is given as it stands, so its difference from the ground state's own gap includes the change of PAW data.", "With spin–orbit coupling, Ir's spin density can point many ways within each atom, and r²SCAN has no unique form for that. The run with it takes the locally collinear form, which follows the spin's direction at each point. The gap and Ir's spin can depend strongly on that choice, and on the code. The projected form, which is the DFT code's default and takes only the spin along one axis, tends to give narrower gaps, and the multicollinear form wider ones. None is known to be the most accurate."]}, "run_times": {"this_property": ["HSE06 single point with band energies, 2 runs (18 atoms, 18 k-points, spin-polarised): 55 s (bands at 4 k-points) and 57 s (bands at 8 k-points) on 16 vCPUs (Intel Xeon)."]}}